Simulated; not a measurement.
{"formula": "Pd2PtAg", "space_group": "R3m", "property": "magnetocrystalline anisotropy and orbital moments", "method": {"name": "r²SCAN with spin–orbit coupling, in the projected form, by second variation, summed by tetrahedra", "program": "dft", "known_error": "On 20 ferromagnetic metals in our tests, given their measured structures and orders, it had the measured easy direction for 16 and the anisotropy constant within a factor of two for 10, but another order can reverse its sign. r²SCAN has no unique form for spins that can tilt. On 60 random magnets with small cells, in the DFT code but with smearing, older PAW data and coarser k-meshes, the spin–orbit part in its multicollinear form, which we trust less, differed from the projected form's by a median of 21%, and had the other sign for 6. In the projected form, second variation came within 10% of self-consistent runs for 56 of the 58 of those that had both."}, "notes": ["With so heavy an element, second variation can be a third off a self-consistent result.", "The anisotropy is for 0 K, and includes the dipolar energy. We haven't tested the orbital moments against measurements.", "An element's sites are numbered as they come in the structure."], "caution": "The crystal's structure or ground state is in some doubt; see the notes after the results.", "values": {"anisotropy_constant_MJ_per_m3": -2.55, "anisotropy_energy_meV_per_magnetic_atom": -0.33, "easy_plane_at_right_angles_to": "c", "direction_is_clear_of_the_k_point_error": true, "spin_magnetisation_T": 0.12, "orbital_moments_μB": {"spins along c": {"Pd1": 0.029, "Pd2": 0.028, "Pt": 0.053}, "spins along a": {"Pd1": 0.007, "Pd2": 0.004, "Pt": 0.109}}}, "structure": {"cell": {"a": 2.776, "c": 27.884}, "sites": [["Pd", "3a", 0, 0, 0], ["Pd", "3a", 0, 0, 0.1687], ["Pt", "3a", 0, 0, 0.5841], ["Ag", "3a", 0, 0, 0.7512]], "relaxed_in": "r²SCAN", "starting_structure": "a calculated one from the Alexandria database"}, "ground_state": {"method": "r²SCAN", "program": "dft", "energy_above_hull_meV_per_atom": 38, "magnetic_order": "ferromagnetic", "kind_of_order_is_decided_in_this_method": false}, "notes_on_the_results": {"notes": ["Spin–orbit coupling is added to the collinear state by second variation. In r²SCAN the spin moments within atomic spheres are Pd1 0.22, Pd2 0.21, Pt 0.23 μB. The magnetic atoms are taken to be those of Pd1, Pd2 and Pt.", "The spins lie in the plane at right angles to c. Along c they cost 0.329 meV per magnetic atom more, so K = −2.55 MJ/m³, to within about 0.27 from the k-points and how they are summed.", "In meV per magnetic atom, the energy along a less that along c is made of −0.259 from spin–orbit coupling in second variation with smearing, −0.070 from removing the smearing and +0.000 from the dipolar fields between the atoms (without a sample's shape). Half the change in each element's spin–orbit energy is Pd +0.102, Pt −0.299, Ag +0.000. That splits what two elements cause together equally between them, and would add up to the first part if second order were exact.", "Orbital moments are means over a site's atoms, projected on orthogonalised (Löwdin) atomic orbitals, in second variation, and positive where parallel to the atom's spin.", "The anisotropy field 2|K|/M would be 54.6 T, but no field, magnetic hardness or energy product is given as a value where μ₀M is under 0.2 T.", "The dipolar part is summed over the spin density of the run without spin–orbit coupling. It leaves out each atom's field on itself, taking an atom to be all the points that lie nearest to it.", "In its projected form, r²SCAN sees the spin density only along the direction that is being tested, so a tilt of the spins away from that direction has no exchange field.", "The finest k-mesh has 18,225 points. The directions' energies are summed on it by tetrahedra, which have no smearing but converge more slowly with the k-mesh. The density, the spin and orbital moments and the elements' shares have a Gaussian smearing of 0.1 eV. The PAW data and the cutoff, of 627 eV, are the defaults of the DFT code.", "The remaining notes are on the crystal's structure and ground state.", "The crystal lies 38 meV per atom above another structure of this formula, one from OQMD in space group Cmmm.", "The magnetic order is undecided, since the lowest states are too close to rank with confidence. DFT often gives a metal weak moments that the real one lacks, so this one's may not be real.", "Spin–orbit coupling takes the ground state's largest spin moment from 0.25 to 0.16 μB."]}, "run_times": {"this_property": ["r²SCAN single point (4 atoms, 675 k-points, spin-polarised): 50 s on 4 vCPUs (Intel Xeon).", "NumPy and SciPy, dipolar sum over the spin density: 4 s on 4 vCPUs (Intel Xeon).", "r²SCAN single point with force-theorem magnetic anisotropy, continued from the converged state, 2 runs (4 atoms, 675 k-points, spin-polarised): 5.1 min (5,400-point k-mesh for the non-self-consistent bands) and 10 min (18,225-point k-mesh for the non-self-consistent bands) on 4 vCPUs (Intel Xeon).", "Together these used 66 vCPU-minutes."]}}